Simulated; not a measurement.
{"formula": "Y2CuAs2", "space_group": "P6_3/mmc", "property": "orbital make-up of the electronic states", "method": {"name": "r²SCAN, with Löwdin's projections of the states", "program": "our DFT code", "known_error": "In our tests on 61 crystals, our DFT code and VASP agreed within 0.05 eV on a centre and 1 point on a share nine times in ten, but another choice of orbitals often changes a share by 10 to 60% of itself, and typically moves a centre by 0.1 eV, or by 0.3 for an early metal's d and 0.7 for a metal's p."}, "notes": ["Our DFT code projects the states on free atoms' orbitals, made orthogonal by Löwdin's method, and our own script averages over energy, so counts and shares are approximate.", "A shell's centre is the mean energy of the middle 80% of its filled states, over all its element's atoms, and its marks are the means around their 10% and 90% points. Its count includes its share of the bonds, so a formally empty shell has one too.", "Energies are from the Fermi level, and states are counted down to −12 eV, or −17 for Y 4d, As 4s and As 4p. A shell may have gaps between its marks, so its centre is a mean and needn't be a level. Weight in a distant band can pull a mark far out, and the centre too.", "Densities of states are of both spins, and are converged to about 5%, except beside narrow peaks and in dips. Those at the Fermi level are averaged over about 0.1 eV, so beside a steep edge they take in its tail.", "The rest of the states lies in shells that aren't named, such as most elements' outer s, or in no orbital, as between the atoms. Most metals' empty p shells aren't projected on, so their neighbours' counts and shares take in part of that weight.", "The d shell of Y is wide enough to take in part of the neighbours' states, so its weight in the filled states and at the Fermi level can be too high."], "structure": {"cell": {"a": 4.099, "c": 14.43}, "sites": [["Y", "4f", "1/3", "2/3", 0.6106], ["Cu", "2b", 0, 0, 0.25], ["As", "2a", 0, 0, 0], ["As", "2c", "1/3", "2/3", 0.25]], "relaxed_in": "r²SCAN", "starting_structure": "a calculated one from the Alexandria database"}, "values": {"filled_shells": {"Y 4d": {"electrons_per_atom": 2.1, "centre_eV": null, "lower_mark_eV": null, "upper_mark_eV": -0.3}, "Cu 3d": {"electrons_per_atom": 9.7, "centre_eV": -3.86, "lower_mark_eV": -4.9, "upper_mark_eV": -2.6}, "As 4s": {"electrons_per_atom": 1.5, "centre_eV": -11.59, "lower_mark_eV": -12.5, "upper_mark_eV": -9.7}, "As 4p": {"electrons_per_atom": 4.0, "centre_eV": -3.46, "lower_mark_eV": -5.7, "upper_mark_eV": -2.0}}, "states_at_the_fermi_level_per_eV_per_atom": 0.32, "mean_states_per_eV_per_atom_in_ranges_from_the_fermi_level": {"−1.5 to 0 eV": 0.18, "−0.3 to 0 eV": 0.32, "0 to 0.3 eV": 0.3, "0 to 1.5 eV": 0.36}, "shares_at_the_fermi_level_percent": {"Y 4d": 81, "As 4p": 6, "Cu 3d": 3, "the rest": 10}, "states_at_the_fermi_level_per_eV_per_atom_of_its_element": {"Y 4d": 0.65, "Cu 3d": 0.045, "As 4s": 0.002, "As 4p": 0.048}}, "ground_state": {"method": "r²SCAN", "program": "our DFT code", "energy_above_hull_meV_per_atom": 106, "magnetic_order": "none"}, "notes_on_the_results": {"notes": ["Part of Y 4d lies far down, among the s bands, which pull its lower mark down to −9.0 eV, and can pull its centre too, which comes out at −3.06 eV, so neither is given as a value.", "Within 1.5 eV of the Fermi level the density of states, per eV and atom and averaged over about 0.1 eV, is highest (0.74) at +1.45 eV. Within 1.5 eV of the Fermi level it is lowest (0.065) at −0.95 eV."]}, "run_times": {"this_property": ["Our DFT code, r²SCAN single point with density of states (10 atoms, 300 k-points, 1,805-point k-mesh for the density of states): 22 s on 16 vCPUs (Intel Xeon)."]}}